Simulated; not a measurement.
{"material": "P6/mmm ZrB₂(10-11) on P-3m1 Ni₂In₃(01-11)", "family": "joints between two conductors", "design": {"substrate": "Ni2In3", "film": "ZrB2", "fit": 1}, "method": "One abrupt interface between two stoichiometric slabs in vacuum, at 0 K, with the film strained to the substrate. Each crystal was relaxed beforehand in r²SCAN+rVV10 in VASP. The learned potential PET-MAD ranked its faces and endings, and with D3 chose the arrangement, and but for a ferromagnet set the film's thinning and inner displacements and each slab's far face, which DFT holds as they are. r²SCAN+rVV10 in our DFT code (PAW, 480 eV, dipole correction) relaxed up to 6 Å on each side of the interface, and the same atoms of each slab alone, for up to three pairs of endings. The values are those of the pair with the highest work of separation less what its two cuts cost in the potential.", "check_against_measurements": {"summary": "The works were compared with published values for 30 pairs. The 6 pairs of solid elements, whose values rest on estimated surface energies, were 0.27 J/m² off (root mean square), but the 24 of a metal on a carbide, nitride or boride, mostly measured as liquid drops and then raised by 28% (the median by which the solid metals' calculated surface energies exceed their liquids' measured surface tensions), were 1.3 J/m² too high on average, and their differences hardly beat predicting none (1.15 against 1.26 J/m²). The work functions of 41 faces, nearly all of elements, were 0.31 eV off, and 0.11 eV too low on average. Works between other compounds, and the distance, are unchecked. About a fifth of the library was added after this comparison: most of its magnets, ordered alloys and semimetals, every crystal of over 24 atoms, and those with Pr, Nd or a noble gas.", "properties": {"work of separation": {"bar": "missed, with an error in a change of 1.18 J/m², against a bar of 0.45 and 1.44 for predicting no change", "least_change_taken_as_resolved": "1.45 J/m²"}, "contact potential": {"bar": "missed, with an error in a change of 0.41 eV, against a bar of 0.30 and 0.82 for predicting no change", "least_change_taken_as_resolved": "0.45 eV"}}}, "warnings": ["Nothing tests whether the two crystals would react, or whether this interface could be grown. Other faces, endings or oxygen contents can give very different values."], "caution": "Some of these results are doubtful; see the notes after them.", "substrate": {"formula": "Ni2In3", "space_group": "P-3m1", "lattice_lengths_A": [4.377, 4.377, 5.264], "face": "(01-11)", "cells_in_the_ending": 1, "outer_planes_before_relaxing": "In, Ni at 0.4 Å, In at 1.0 Å, Ni at 1.6 Å", "bare_work_function_eV": 4.29}, "film": {"formula": "ZrB2", "space_group": "P6/mmm", "lattice_lengths_A": [3.165, 3.165, 3.547], "face": "(10-11)", "cells_in_the_ending": 1, "outer_planes_before_relaxing": "B, Zr at 0.4 Å, B at 0.7 Å, B at 2.2 Å", "bare_work_function_eV": 4.2}, "fit": "6 cells of ZrB₂(10-11) on 3 of Ni₂In₃(01-11), with [1-210] along [10-1-1], in 85.2 Å² and 168 atoms; the film is strained by +3.0% and −2.9% in the plane and +0.2% along its normal", "values": {"work_of_separation_J_per_m2": 2.45, "shortest_distance_across_A": 2.04, "contact_potential_eV": -0.1}, "standard_errors": {}, "definitions": {"work_of_separation_J_per_m2": "The energy to part the interface into two relaxed slabs, with the film still strained.", "shortest_distance_across_A": "The shortest distance between an atom of the substrate and one of the film.", "contact_potential_eV": "The film's work function less the substrate's, on the bare faces that join."}, "search": ["the learned potential PET-MAD, with D3's dispersion, relaxed 32 placings, and has a work of separation of 2.83 J/m² for this one", "Ni₂In₃ ends, before relaxing and in one cell of its face, in In, Ni at 0.4 Å, In at 1.0 Å, Ni at 1.6 Å", "ZrB₂ ends, before relaxing and in one cell of its face, in B, Zr at 0.4 Å, B at 0.7 Å, B at 2.2 Å"], "other_endings": [], "bonding": "shortest distance across 2.04 Å (B–Ni, the film's atom first); contacts within 1.17 times their covalent radii and 0.7 Å of both atoms' shortest: B–Ni 9.4 per nm² at 2.04–2.21 Å, B–In 8.2 per nm² at 2.40–2.64 Å, Zr–Ni 2.3 per nm² at 2.75–2.83 Å, Zr–In 9.4 per nm² at 2.81–3.49 Å", "structure": {"cell_A": [[6.566, 6.487, 0.0], [-6.566, 6.487, 0.0], [0.0, 0.0, 38.4]], "symbols": "In Ni In Ni In In Ni In Ni In In Ni In Ni In In Ni In Ni In In Ni In Ni In In Ni In Ni In In Ni In Ni In In Ni In Ni In In Ni In Ni In In Ni In Ni In In Ni In Ni In In Ni In Ni In B Zr B B Zr B B Zr B B Zr B B Zr B B Zr B B Zr B B Zr B B Zr B B Zr B B Zr B B Zr B B Zr B B Zr B B Zr B B Zr B B Zr B B Zr B B Zr B B Zr B B Zr B B Zr B B Zr B B Zr B B Zr B B Zr B B Zr B B Zr B B Zr B B Zr B B Zr B B Zr B B Zr B B Zr B B Zr B B Zr B", "substrate_atoms": 60, "positions_from_the_learned_potential_A": [[2.19, 9.45, 7.17], [0.0, 7.95, 7.65], [2.19, 6.51, 7.8], [-4.37, 5.31, 8.6], [0.0, 10.18, 9.0], [-0.0, 7.39, 10.17], [0.0, 12.28, 10.53], [-4.38, 4.42, 11.09], [0.0, 9.56, 11.7], [2.19, 7.93, 12.05], [-0.04, 11.67, 13.22], [2.21, 10.05, 13.55], [-0.02, 8.65, 14.01], [2.19, 7.36, 14.71], [-4.35, 5.85, 15.12], [2.0, 9.67, 16.1], [-0.08, 7.68, 16.23], [-2.41, 6.68, 17.55], [1.99, 10.59, 18.59], [-0.17, 9.04, 18.17], [-2.19, 9.45, 7.17], [-4.37, 7.95, 7.65], [-2.19, 6.51, 7.8], [4.38, 5.31, 8.6], [2.19, 3.69, 9.0], [-4.38, 7.39, 10.17], [2.19, 5.79, 10.53], [4.38, 4.42, 11.09], [2.19, 3.08, 11.7], [-2.19, 7.93, 12.05], [2.22, 5.2, 13.22], [-2.24, 10.05, 13.66], [-4.38, 8.59, 14.12], [-2.17, 7.28, 14.75], [4.37, 5.72, 15.29], [-2.38, 9.43, 16.27], [-4.42, 8.22, 18.0], [-6.36, 6.3, 17.56], [4.3, 6.11, 18.61], [2.16, 4.27, 18.08], [0.0, 2.96, 7.17], [4.38, 7.95, 7.65], [0.0, 0.02, 7.8], [0.0, 5.31, 8.6], [-2.19, 3.69, 9.0], [4.38, 7.39, 10.17], [-2.19, 5.79, 10.53], [0.0, 4.42, 11.09], [-2.19, 3.08, 11.7], [0.0, 1.44, 12.05], [-2.16, 5.17, 13.21], [0.05, 3.49, 13.61], [-2.16, 2.2, 14.23], [-0.01, 0.74, 14.85], [0.01, 5.49, 15.2], [0.28, 2.78, 16.39], [4.66, 7.85, 16.71], [2.27, 7.09, 17.31], [0.01, 5.88, 18.02], [-2.06, 3.82, 17.7], [-0.67, 6.76, 31.23], [-3.15, 7.05, 30.99], [-1.32, 5.24, 30.76], [-0.48, 4.41, 29.21], [-0.83, 6.92, 28.82], [-3.36, 7.26, 28.51], [-2.56, 6.47, 27.03], [-0.71, 4.64, 26.67], [-1.08, 7.17, 26.32], [-0.26, 6.35, 24.87], [-2.8, 6.71, 24.51], [-0.96, 4.89, 24.15], [-2.35, 8.42, 22.68], [-0.52, 6.6, 22.34], [-3.04, 6.94, 21.97], [-2.22, 6.12, 20.51], [-2.55, 8.63, 20.13], [-0.72, 6.78, 19.83], [-2.85, 4.6, 31.23], [1.22, 11.38, 30.99], [3.06, 9.57, 30.76], [3.9, 8.74, 29.21], [-3.02, 4.75, 28.82], [1.01, 11.58, 28.51], [1.82, 10.79, 27.03], [3.66, 8.97, 26.67], [-3.27, 5.0, 26.32], [-2.45, 4.19, 24.87], [1.57, 11.04, 24.52], [3.41, 9.22, 24.15], [-4.53, 6.27, 22.69], [-2.69, 4.44, 22.35], [1.33, 11.29, 22.01], [2.16, 10.46, 20.6], [-4.7, 6.46, 20.14], [-2.95, 4.64, 19.9], [1.52, 2.43, 31.23], [-0.96, 2.73, 30.99], [0.87, 0.92, 30.76], [-4.86, 6.57, 29.21], [1.36, 2.59, 28.82], [-1.18, 2.94, 28.51], [-0.37, 2.14, 27.03], [-5.09, 6.81, 26.67], [1.11, 2.84, 26.32], [1.93, 2.03, 24.87], [-0.62, 2.38, 24.51], [-5.34, 7.05, 24.15], [-0.17, 4.09, 22.69], [1.68, 2.27, 22.34], [-0.86, 2.61, 21.97], [-0.05, 1.81, 20.49], [-0.34, 4.28, 20.18], [1.46, 2.46, 19.86], [1.52, 8.92, 31.23], [-0.96, 9.22, 30.99], [0.87, 7.4, 30.76], [1.71, 6.57, 29.21], [1.36, 9.08, 28.82], [-1.18, 9.42, 28.51], [-0.37, 8.63, 27.03], [1.47, 6.81, 26.67], [1.11, 9.33, 26.32], [1.93, 8.52, 24.87], [-0.62, 8.87, 24.51], [1.22, 7.05, 24.16], [-0.16, 10.59, 22.71], [1.67, 8.77, 22.37], [-0.86, 9.11, 21.98], [-0.03, 8.29, 20.53], [-0.38, 10.87, 20.24], [1.49, 8.99, 19.95], [5.9, 6.76, 31.23], [3.41, 7.05, 30.99], [5.24, 5.24, 30.76], [-0.48, 10.9, 29.21], [5.74, 6.92, 28.82], [3.2, 7.26, 28.51], [4.0, 6.47, 27.03], [-0.71, 11.13, 26.67], [5.48, 7.17, 26.32], [6.31, 6.35, 24.87], [3.76, 6.71, 24.52], [-0.96, 11.38, 24.16], [4.21, 8.43, 22.68], [6.06, 6.61, 22.37], [3.51, 6.96, 22.0], [4.34, 6.13, 20.62], [3.99, 8.59, 20.11], [5.8, 6.83, 19.9], [3.71, 4.6, 31.23], [1.22, 4.89, 30.99], [3.06, 3.08, 30.76], [-2.67, 8.74, 29.21], [3.55, 4.75, 28.82], [1.01, 5.1, 28.51], [1.82, 4.31, 27.03], [-2.9, 8.97, 26.67], [3.3, 5.0, 26.32], [4.12, 4.19, 24.87], [1.57, 4.54, 24.52], [-3.15, 9.21, 24.15], [2.02, 6.26, 22.71], [3.86, 4.44, 22.38], [1.33, 4.78, 22.0], [2.17, 3.95, 20.57], [1.81, 6.45, 20.21], [3.68, 4.67, 19.98]], "relaxed_positions_A": [[2.19, 9.45, 7.17], [0.0, 7.95, 7.65], [2.19, 6.51, 7.8], [-4.37, 5.31, 8.6], [0.0, 10.18, 9.0], [-0.0, 7.39, 10.17], [0.0, 12.28, 10.53], [-4.38, 4.42, 11.09], [0.0, 9.56, 11.7], [2.19, 7.93, 12.05], [-0.07, 11.69, 13.23], [2.19, 10.05, 13.55], [-0.03, 8.67, 14.02], [2.18, 7.39, 14.71], [-4.36, 5.86, 15.08], [2.04, 9.69, 16.12], [-0.11, 7.68, 16.21], [-2.42, 6.69, 17.54], [1.98, 10.63, 18.58], [-0.1, 8.96, 18.2], [-2.19, 9.45, 7.17], [-4.37, 7.95, 7.65], [-2.19, 6.51, 7.8], [4.38, 5.31, 8.6], [2.19, 3.69, 9.0], [-4.38, 7.39, 10.17], [2.19, 5.79, 10.53], [4.38, 4.42, 11.09], [2.19, 3.08, 11.7], [-2.19, 7.93, 12.05], [2.23, 5.22, 13.23], [-2.24, 10.06, 13.64], [-4.39, 8.63, 14.15], [-2.18, 7.29, 14.72], [4.38, 5.71, 15.34], [-2.33, 9.41, 16.3], [-4.42, 8.22, 17.96], [-6.39, 6.3, 17.58], [4.27, 6.13, 18.59], [2.18, 4.26, 18.08], [0.0, 2.96, 7.17], [4.38, 7.95, 7.65], [0.0, 0.02, 7.8], [0.0, 5.31, 8.6], [-2.19, 3.69, 9.0], [4.38, 7.39, 10.17], [-2.19, 5.79, 10.53], [0.0, 4.42, 11.09], [-2.19, 3.08, 11.7], [0.0, 1.44, 12.05], [-2.14, 5.18, 13.21], [0.04, 3.51, 13.58], [-2.16, 2.2, 14.23], [-0.01, 0.76, 14.86], [0.03, 5.49, 15.22], [0.24, 2.79, 16.44], [4.63, 7.86, 16.73], [2.25, 7.07, 17.3], [-0.0, 5.88, 18.01], [-2.08, 3.85, 17.71], [-0.69, 6.78, 31.26], [-3.18, 7.08, 31.02], [-1.34, 5.26, 30.79], [-0.5, 4.43, 29.24], [-0.85, 6.94, 28.85], [-3.39, 7.28, 28.54], [-2.58, 6.49, 27.06], [-0.74, 4.67, 26.7], [-1.1, 7.19, 26.35], [-0.28, 6.37, 24.89], [-2.82, 6.73, 24.53], [-0.97, 4.89, 24.18], [-2.35, 8.42, 22.69], [-0.52, 6.59, 22.36], [-3.03, 6.94, 21.98], [-2.2, 6.11, 20.53], [-2.55, 8.63, 20.14], [-0.7, 6.75, 19.86], [-2.88, 4.62, 31.26], [1.2, 11.4, 31.02], [3.03, 9.59, 30.79], [3.87, 8.76, 29.24], [-3.04, 4.78, 28.85], [0.99, 11.61, 28.54], [1.79, 10.81, 27.06], [3.64, 8.99, 26.7], [-3.29, 5.03, 26.35], [-2.47, 4.21, 24.89], [1.56, 11.05, 24.54], [3.41, 9.22, 24.18], [-4.54, 6.27, 22.71], [-2.69, 4.43, 22.37], [1.34, 11.28, 22.02], [2.17, 10.45, 20.61], [-4.71, 6.46, 20.17], [-2.94, 4.63, 19.92], [1.5, 2.45, 31.26], [-0.99, 2.75, 31.02], [0.84, 0.94, 30.79], [-4.88, 6.6, 29.24], [1.34, 2.61, 28.85], [-1.2, 2.96, 28.54], [-0.4, 2.16, 27.06], [-5.11, 6.83, 26.7], [1.08, 2.86, 26.35], [1.91, 2.05, 24.89], [-0.63, 2.39, 24.54], [-5.34, 7.06, 24.18], [-0.17, 4.09, 22.71], [1.68, 2.26, 22.35], [-0.86, 2.61, 21.99], [-0.04, 1.8, 20.5], [-0.34, 4.27, 20.21], [1.48, 2.45, 19.87], [1.5, 8.94, 31.26], [-0.99, 9.24, 31.02], [0.84, 7.42, 30.79], [1.69, 6.6, 29.24], [1.34, 9.1, 28.85], [-1.2, 9.44, 28.54], [-0.4, 8.65, 27.06], [1.45, 6.83, 26.7], [1.08, 9.35, 26.35], [1.91, 8.54, 24.89], [-0.64, 8.88, 24.54], [1.21, 7.06, 24.18], [-0.17, 10.58, 22.72], [1.68, 8.77, 22.38], [-0.86, 9.1, 22.0], [-0.01, 8.28, 20.56], [-0.37, 10.86, 20.26], [1.51, 8.98, 19.97], [5.88, 6.78, 31.26], [3.39, 7.08, 31.02], [5.22, 5.26, 30.79], [-0.5, 10.92, 29.24], [5.71, 6.94, 28.85], [3.18, 7.28, 28.54], [3.98, 6.49, 27.06], [-0.74, 11.15, 26.7], [5.46, 7.19, 26.35], [6.28, 6.37, 24.89], [3.75, 6.72, 24.54], [-0.97, 11.38, 24.19], [4.21, 8.43, 22.7], [6.06, 6.61, 22.38], [3.51, 6.95, 22.02], [4.35, 6.12, 20.63], [4.01, 8.59, 20.13], [5.8, 6.82, 19.91], [3.69, 4.62, 31.26], [1.2, 4.91, 31.02], [3.03, 3.1, 30.79], [-2.69, 8.76, 29.24], [3.53, 4.78, 28.85], [0.99, 5.12, 28.54], [1.79, 4.33, 27.06], [-2.93, 8.99, 26.7], [3.27, 5.03, 26.35], [4.1, 4.21, 24.89], [1.55, 4.55, 24.54], [-3.16, 9.22, 24.18], [2.02, 6.26, 22.72], [3.86, 4.44, 22.39], [1.33, 4.77, 22.01], [2.17, 3.94, 20.58], [1.81, 6.45, 20.22], [3.7, 4.65, 19.98]], "largest_force_eV_per_A": 0.025}, "notes_on_the_results": {"known_limit": "The crystals have begun to react or mix, which the values include, where atoms have lost at least half of their shortest bonds to their own crystal and are bonded to the other: 1 Ni of Ni₂In₃ (from Ni to B).", "warnings": ["The interface has rearranged, moving an atom of Ni in Ni₂In₃ by 1.4 Å. The work includes that, and another search could end elsewhere."]}, "run_times": ["structure search with the learned potential PET-MAD and D3 (168 atoms): 291 s on 16 vCPUs (AMD EPYC).", "r²SCAN+rVV10 relaxation of a slab in our DFT code, 3 runs (60 to 168 atoms): 57 to 198 s each on 16 vCPUs (AMD EPYC, Intel Xeon).", "r²SCAN+rVV10 single point of a slab in our DFT code, 3 runs (60 to 168 atoms): 58 to 375 s each on 16 vCPUs (AMD EPYC, Intel Xeon)."]}